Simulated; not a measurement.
{"formula": "ScCr2C2", "space_group": "Fddd", "property": "magnetic ground state among collinear orders", "method": {"name": "r²SCAN", "program": "dft", "known_error": "On metals of V to Ni other than oxides and halides in our tests, it told rightly whether a magnet has a net moment or is an antiferromagnet in 82 of 96, made strong magnets' net moments 14% too large on average, and gave moments to 13 of 22 that have no magnetic order. Its competing phases and elements may have used any of our builds. Put on one zero, their energies agreed within 0.13 meV per atom in nine of ten, but about one magnetic run in fifty ended in another state."}, "notes": ["The moments are spins alone, and a site's is that within a sphere whose radius is about 0.4 of its atom's shortest bond.", "r²SCAN puts the magnetic metals Cr, Fe and Co too low in energy beside many of their compounds, so one that has been made can seem unstable, most of all where that element is among its competing phases.", "Plain r²SCAN's moments in the antiferromagnetic metals that we tested were about right where the measured ones are large, but 1 to 2 μB too high where those are about 2 μB or less. Plain r²SCAN also gives moments, small or large, to many metals that have no magnetic order."], "caution": "Some of these results are doubtful; see the notes after them.", "values": {"magnetic_order": "antiferromagnetic", "kind_of_order_is_decided_in_this_method": true, "net_moment_μB_per_formula_unit": 0.0, "site_moments_μB": {"Cr": [0.79, -0.79]}, "list_of_orders": [{"order": "the ground state's order (spins opposed in all of the Cr–Cr pairs at 2.30 Å, all at 2.60 Å and all at 3.76 Å)", "energy_meV_per_magnetic_atom": -5.4}, {"order": "parallel spins (0.5 μB on Cr)", "energy_meV_per_magnetic_atom": 0.0}, {"order": "spins opposed in all of the Cr–Cr pairs at 2.30 Å, half at 2.60 Å and all at 3.76 Å (0.6 μB on Cr)", "energy_meV_per_magnetic_atom": 0.7}, {"order": "spins opposed in half of the Cr–Cr pairs at 2.30 Å, none at 2.60 Å and half at 3.76 Å (0.3 to 0.8 μB on Cr)", "energy_meV_per_magnetic_atom": 5.2}]}, "structure": {"origin_choice": 2, "cell": {"a": 6.469, "b": 8.177, "c": 8.419}, "sites": [["Sc", "8a", 0.125, 0.125, 0.125], ["Cr", "16g", 0.125, 0.125, 0.49], ["C", "16f", 0.125, 0.4106, 0.125]], "relaxed_in": "r²SCAN", "starting_structure": "a calculated one from the Alexandria database"}, "ground_state": {"method": "r²SCAN", "program": "dft", "energy_above_hull_meV_per_atom": 73}, "notes_on_the_results": {"notes": ["By their coarse meshes of k-points, the list's energies can be several meV off.", "Spins are opposed in all of the Cr–Cr pairs at 2.27 Å and in all at 2.61 Å. The spins form alternating (011) layers, 1.4 to 1.6 Å apart.", "This is the lowest state found from 17 collinear starts. The list's distances and energies, per Cr, are from rougher runs with fewer k-points, on the structure relaxed from parallel spins. With the two compared states relaxed and with the full k-points, this state lies 8.2 meV per Cr below parallel spins. The list leaves out further states, from +6.2 up."]}}